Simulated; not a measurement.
{"formula": "Sm3CuSnS7", "space_group": "P6_3", "property": "band gap under pressure", "method": {"name": "r²SCAN, from cells of slightly less and more volume with the shape and atoms relaxed, at 0 K", "program": "our DFT code", "known_error": "In our tests of r²SCAN on nine mostly stiff crystals without moments, the gap's dE/d ln V was on average 1.0 eV from the measured one and its dE/dP 7 meV per GPa, though a soft crystal's error per GPa can be many times that; none of those tests used our PAW files with 4f in the core."}, "notes": ["With 4f held in the core, the band edges are those of the other electrons, and the real crystal may have a 4f level between them.", "The slopes leave out spin–orbit coupling, which can change them.", "The remaining notes are on the crystal's structure and ground state.", "Sm is calculated as trivalent, with its 4f electrons held in the core, so their moment and levels are left out. Its PAW file is pslibrary's, regenerated with an added f projector that was set by agreement with VASP.", "Sm's empty 4f level may really lie below the conduction band, and narrow the gap.", "r²SCAN puts Cu's and Ag's filled d levels too high, so such a compound's gap is typically 0.6 to 1.1 eV too narrow, and can close.", "The ground state's values with spin–orbit coupling are our DFT code's without it, plus the changes that VASP finds in r²SCAN, since our DFT code can't add it with our PAW files that hold 4f electrons in the core."], "structure": {"cell": {"a": 9.921, "c": 6.256}, "sites": [["Sm", "6c", 0.1484, 0.3596, 0], ["Cu", "2a", 0, 0, 0.0981], ["Sn", "2b", "1/3", "2/3", 0.4317], ["S", "2b", "1/3", "2/3", 0.8114], ["S", "6c", 0.0851, 0.5645, 0.2585], ["S", "6c", 0.1103, 0.2574, 0.5715]], "relaxed_in": "r²SCAN", "starting_structure": "a calculated one from the Materials Project"}, "values": {"gap_slope_with_pressure_meV_per_GPa": 41.9, "gap_slope_with_log_volume_eV": -2.46, "least_direct_gap_slope_with_log_volume_eV": -2.46, "hydrostatic_bulk_modulus_GPa": 58.7}, "ground_state": {"method": "r²SCAN", "program": "our DFT code", "energy_above_hull_meV_per_atom": 0, "band_gap_eV": 1.95, "band_gap_with_spin_orbit_eV": 1.93, "magnetic_order_without_4f_moments": "none"}, "notes_on_the_results": {"notes": ["With 2% less and more volume (steps of 0.02 in ln V), and the shape and atoms relaxed, the pressure changes by +1.20 and −1.14 GPa, which is a bulk modulus of 58.7 GPa. Each 1% of volume changes a by 0.17% and c by 0.67%.", "The r²SCAN gap changes by +50 meV when squeezed and by −49 meV when stretched, so dE/d ln V is −2.46 eV and dE/dP is 41.9 meV per GPa.", "The gap stays direct, so the least direct gap has nearly the same slope."]}, "run_times": {"this_property": ["Our DFT code, r²SCAN relaxation in a fixed cell, 7 runs (24 atoms, 96 k-points): from 22 s (1 step) to 56 s (5 steps) on 16 vCPUs (AMD EPYC), summing to 3.6 min.", "Our DFT code, r²SCAN single point with band energies, 3 runs (24 atoms, 36 k-points, bands at 33 k-points): 20 to 21 s each on 16 vCPUs (AMD EPYC), summing to 62 s.", "Together these used 74 vCPU-minutes."]}}